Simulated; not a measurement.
{"material": "amorphous Si₅₁Al₂₇Ca₂₂ oxide", "nominal_atomic_percent": {"Al": 10.21, "Ca": 8.32, "O": 62.19, "Si": 19.28}, "how_its_cells_were_made": "The learned potential PET-MAD-S 1.6 cooled 6 melts of about 98 atoms (starting temperature 3800 to 4400 K) at 84 to 96 K/ps, with its pressure corrected to DFT's, to 45% of their starting temperature, and then to 300 K in a few ps. VASP, in r²SCAN+rVV10 without spin, then relaxed each glass's atoms and volume at 0 K. Springs kept the hot anions from pairing. So fast a quench leaves more disorder than a real glass has, and the composition may really crystallise or unmix.", "cell": "Number 3 of 6. One cell's values scatter about the glass's.", "atoms_in_the_cell": {"Al": 10, "Ca": 9, "O": 62, "Si": 19}, "structure": {"method": "A learned potential's quench, last relaxed in r²SCAN+rVV10 by our DFT code.", "cubic_cell_side_angstrom": 11.003, "positions_angstrom": {"Al": [[4.6, 3.49, 4.68], [7.95, 10.86, 3.25], [3.24, 2.42, 7.43], [6.16, 9.38, 1.82], [5.39, 5.69, 10.41], [1.56, 3.0, 5.17], [2.47, 5.66, 6.08], [3.48, 9.31, 5.5], [4.81, 0.56, 9.32], [5.25, 6.68, 5.99]], "Ca": [[7.7, 6.12, 1.26], [3.05, 8.29, 8.47], [5.96, 3.67, 8.08], [7.94, 5.29, 5.31], [10.92, 5.78, 3.37], [0.17, 6.93, 10.78], [1.08, 9.78, 2.66], [6.55, 2.36, 0.22], [10.95, 4.21, 7.87]], "O": [[10.6, 9.92, 0.72], [1.35, 3.52, 3.51], [7.91, 9.92, 1.43], [6.15, 3.42, 5.68], [4.18, 5.28, 5.67], [4.66, 1.59, 7.98], [10.99, 10.72, 7.43], [6.59, 8.89, 8.4], [6.6, 7.1, 4.95], [3.89, 6.27, 9.67], [0.65, 0.43, 9.84], [4.67, 9.48, 0.98], [7.82, 3.9, 1.5], [4.46, 10.69, 5.26], [3.75, 10.14, 9.56], [4.2, 7.99, 6.36], [10.13, 1.98, 8.36], [8.52, 7.44, 7.83], [10.07, 2.98, 2.44], [3.24, 2.69, 5.66], [6.8, 6.69, 9.91], [0.31, 1.82, 5.49], [2.13, 9.49, 6.65], [8.17, 0.13, 7.86], [10.79, 8.17, 6.71], [1.75, 4.63, 9.96], [3.14, 4.65, 1.19], [9.24, 7.69, 0.63], [0.49, 5.2, 1.18], [2.16, 10.38, 0.7], [9.81, 5.68, 6.36], [4.33, 1.01, 0.02], [1.31, 2.74, 0.97], [4.85, 4.44, 3.24], [8.35, 2.46, 6.58], [0.32, 10.18, 4.9], [1.67, 1.89, 7.91], [1.17, 8.75, 9.86], [1.79, 6.56, 4.73], [6.22, 6.24, 7.44], [10.63, 6.26, 8.73], [6.06, 10.6, 3.09], [7.66, 2.52, 9.1], [7.82, 1.39, 2.19], [6.62, 7.83, 2.44], [3.62, 6.71, 2.78], [4.82, 1.92, 3.77], [2.26, 6.19, 7.77], [9.3, 0.62, 4.11], [8.66, 9.66, 9.93], [8.18, 9.22, 4.04], [1.08, 7.58, 2.49], [8.65, 6.53, 3.51], [5.63, 4.04, 10.14], [1.3, 4.36, 6.16], [8.13, 3.22, 4.11], [2.8, 8.9, 3.93], [6.43, 0.09, 9.78], [5.42, 5.91, 1.12], [6.86, 0.89, 4.99], [3.57, 3.99, 8.16], [0.68, 1.01, 3.04]], "Si": [[1.68, 4.31, 0.61], [3.74, 10.5, 0.18], [0.42, 0.97, 8.33], [7.36, 2.39, 5.3], [10.81, 0.7, 4.48], [7.03, 7.29, 8.42], [7.46, 10.17, 8.97], [2.36, 7.4, 3.47], [4.27, 5.38, 2.12], [8.45, 2.84, 2.51], [7.57, 7.76, 3.78], [0.88, 10.08, 10.66], [8.52, 1.72, 8.05], [9.05, 9.26, 0.46], [2.91, 5.23, 8.92], [9.99, 6.91, 7.41], [0.54, 9.57, 6.44], [0.62, 2.55, 2.43], [5.38, 0.53, 4.27]]}}, "density": {"method": "The volume that VASP's r²SCAN+rVV10 gave after the learned potential's quench.", "known_error": "It was 4% from the measured density (root mean square) in 45 oxide glasses and dense films.", "g_per_cm3": 2.69}, "thermal_conductivity": {"method": "Calculated by the harmonic theory of Allen and Feldman, in r²SCAN+rVV10 without spin, by our plane-wave PAW DFT code. That relaxed the cell's atoms again at its volume, to 0.003 eV/Å, and found its force constants by perturbation theory, at 500 eV and Γ. They were interpolated to 4×4×4 wavevectors, with the long-ranged forces of the Born charges. A mode's diffusivity sums its couplings to the others by the heat flux, and we gave that sum's delta function a Gaussian's standard deviation of 1.4 meV, which is four spacings of the lower half of the modes. The modes have Bose–Einstein statistics, and the structure is frozen at every temperature. Anharmonicity, the long free paths of sound waves, any electrons' heat and a film's interfaces are left out.", "known_error": "It usually reads low, and it failed its check on films. For about 55 bulk oxide glasses at room temperature, it gave a median 0.8 of the measured value, and 0.65 to 1.1 for eight in ten. About a quarter of those were measured as diffusivities, which we multiplied by our own heat capacities. For 19 oxide and nitride films the median was 0.8 too, but that range was 0.5 to 1.6, and it predicted the changes between one laboratory's films no better than assuming none. In–Zn and In–Ga–Zn oxides read 0.45 to 0.75, and no oxide of Hf or Zr could be checked. Other temperatures are nearly unchecked, and the cold values can be much lower still, as Si₃N₄'s was at 100 K.", "at_300_k_w_per_m_k": 0.955, "along_x_y_and_z_at_300_k_w_per_m_k": [0.977, 0.957, 0.931], "by_temperature_w_per_m_k": {"100 K": 0.474, "150 K": 0.666, "200 K": 0.796, "250 K": 0.888, "300 K": 0.955, "400 K": 1.04, "500 K": 1.1, "600 K": 1.13}}, "dielectric_response": {"method": "Perturbation theory in r²SCAN+rVV10 by our DFT code, on a shifted 2×2×2 mesh, with the ions' part from the harmonic modes at Γ. One soft mode can dominate that part in a cell.", "known_error": "These weren't themselves checked against measurements. In 356 oxide cells both constants were a median 2% above those of a method in VASP, whose static constant erred by about 25% against measured oxides. That one was 1.6 to 1.8 times too high for five of nine films with much La or Zr, and only 0.4 to 0.6 of the four highest measured constants, those of Nb₂O₅, SrTa₂O₆, LaLuO₃ and a bismuth borate.", "electronic_dielectric_constant": 2.52, "static_dielectric_constant": 6.76, "mean_born_charges_e": {"Al": 2.68, "Ca": 2.34, "O": -1.73, "Si": 3.14}}, "run_times": ["r²SCAN+rVV10 relaxation, perturbation theory with a field and Allen–Feldman sums in our DFT code (100 atoms): 434 s on 16 vCPUs (AMD EPYC)."]}